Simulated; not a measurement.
{"molecule": "GaMe(NHtBu)", "what": "The cross section and rate for the ionisation of (tert-butylamido)(methyl)gallium by electrons, with its polarisability, in the gas", "formula": "C5H13GaN", "ligands": {"Me": "methyl", "NHtBu": "tert-butylamido"}, "about": "Each species is calculated as one molecule in vacuum, in its lowest form found. Molecules are chosen to fill series, and some have never been made.", "series": ["The ions of MMe(NHtBu), in the gas", "The ions of GaMeX, in the gas"], "method": {"structure": "The lowest form found of the neutral, a doublet, from starts that the learned potential OrbMol-v2 proposed. It was relaxed in ωB97X-D3(BJ), in PySCF.", "cross_section": "The binary-encounter-Bethe (BEB) model of Kim and Rudd (Phys. Rev. A 50, 3954), a formula with no fitted constant, on the binding and kinetic energies of Hartree–Fock orbitals from PySCF 2.15.1. Those are in def2-TZVP. The level with the largest share (99%) of the orbital that ωB97X-D3(BJ)'s ion lacks is moved to ωB97M-V's vertical ionisation energy, as is any that lies above that, and the others keep Hartree–Fock's energies, which are often too deep. The rates depend strongly on those levels, so they're rougher than the peak. It's the total over all the ions that a collision gives, but leaves out excitation followed by autoionisation. Orbitals of like energies are listed together. Atoms beyond Ne have that basis uncontracted, and SBKJC core potentials, after Huo and Kim (Chem. Phys. Lett. 319, 576). Ionisation from those cores is left out.", "on_G₀W₀'s_levels": "The same sum, on ωB97X-D3(BJ)'s orbitals in that basis, with their binding energies from PySCF's G₀W₀ (density-fitted, by analytic continuation), and with no level moved. Each estimates a band of the photoelectron spectrum, without spin–orbit coupling, though beyond about 20 eV a real band often breaks up into satellites. Levels that DFT puts deeper than 40 eV only keep DFT's energies, and are marked so. A level's make-up is Löwdin's, in the free atoms' orbitals. Each spin has levels of its own, which only roughly stand for the ion's multiplets.", "dipole_and_polarisability": "ωB97M-V without its VV10 term, in PySCF, with all electrons in x2c-TZVPPall and diffuse functions. The polarisability is the electronic part alone, from the dipole in small static fields."}, "checks_against_measurements": ["On 13 measured peak cross sections of main-group molecules (etchants, CO2 and halides of Si, Ga, Ge and Sn), BEB on Hartree–Fock's levels is off by a mean of 1.54 Å² (20.6%), and it misses the limits that were set beforehand (20% in values, 50% in their differences, and 85% of those with the right sign). Its mean signed error is -9.8%, and its largest is 3.71 Å². Its differences between related molecules are 38% off, and 10 of the 11 that are clearly not zero have the right sign. On those 13, BEB on G₀W₀'s levels is off by 22.7%, and misses the limits too. On 7 more (alcohols, oxides of nitrogen and C2H2), which are too few to judge, the two are off by 12.5% and 20.6%, or 16.1% and 19.5% with a rough value for SiMe4.", "The rates, and the cross sections away from the peak, aren't checked.", "On 240 measured photoelectron bands up to 20 eV, of 50 small closed-shell molecules with no metal (matched in order), G₀W₀ is off by a mean of 0.24 eV (1.6%) and at most 1.0 eV, which passes the limit of 3% that was set beforehand. On 58 measured first bands of closed shells, many with heavy atoms, G₀W₀ is off by a mean of 0.15 eV (1.3%) and at most 0.5 eV, which passes the limit of 3% that was set beforehand. Radicals' aren't checked.", "On 16 measured polarisabilities (of hydrides, halides, three metallocenes and OsO4), ωB97M-V is off by a mean of 0.31 Å³ (3.6%), which passes the limit of 6% that was set beforehand, as do its trends. It had no case like this one, so this counts as unchecked."], "vertical_ionisation_energy_eV": {"ωB97M-V": 7.18, "PBE0-D3(BJ)": 7.18, "r²SCAN-D4": 7.25, "B2GP-PLYP-D3(BJ)": 7.13, "CCSD(T)": 7.18}, "Hartree–Fock_orbitals_[binding_eV,kinetic_eV,electrons]": [[7.8, 25.6, 1, "moved to the ionisation energy"], [9.6, 42.5, 2], [10.8, 37.1, 1], [11.6, 40.1, 1], [12.6, 34.5, 2], [12.9, 33.4, 2], [13.8, 28.3, 2], [13.8, 33.8, 2], [14.1, 30.1, 2], [14.7, 26.2, 6], [15.4, 27.8, 2], [16.3, 26.5, 2], [16.7, 29.8, 2], [17.3, 30.6, 2], [20.2, 38.2, 2], [24.8, 37.3, 2], [25.2, 34.8, 4], [27.4, 52.5, 2], [30.9, 239.4, 2], [31.3, 347.6, 8], [32.2, 152.7, 2], [122.4, 166.7, 6], [178.4, 88.6, 2], [305.2, 435.9, 10], [422.3, 601.9, 2]], "BEB_cross_section_Å²": {"8 eV": 0.137, "10 eV": 0.52, "12 eV": 1.13, "15 eV": 2.65, "20 eV": 6.79, "30 eV": 12.8, "50 eV": 17.8, "70 eV": 18.9, "100 eV": 18.4, "200 eV": 14.7, "500 eV": 8.83, "1000 eV": 5.44}, "its_peak": {"eV": 74, "Å²": 18.9}, "BEB_rate_coefficient_for_Maxwellian_electrons_m³_per_s": {"kT = 2 eV": {"value": 7.2e-16, "with_the_methods'_highest_and_lowest_ionisation_energies": [7e-16, 7.4e-16]}, "kT = 3 eV": {"value": 4.5e-15, "with_the_methods'_highest_and_lowest_ionisation_energies": [4.4e-15, 4.6e-15]}, "kT = 5 eV": {"value": 2.6e-14, "with_the_methods'_highest_and_lowest_ionisation_energies": [2.6e-14, 2.6e-14]}, "kT = 10 eV": {"value": 1.3e-13, "with_the_methods'_highest_and_lowest_ionisation_energies": [1.3e-13, 1.3e-13]}}, "on_G₀W₀'s_levels": {"G₀W₀_levels_[binding_eV,kinetic_eV,electrons,make-up]": [[7.3, 28.8, 1, "42% Ga 4p, 28% Ga 4s"], [8.6, 43.9, 2, "74% N 2p"], [10.2, 42.0, 1, "51% C 2p, 21% N 2p"], [10.7, 43.7, 1, "52% C 2p, 23% N 2p"], [11.8, 35.4, 2, "68% C 2p, 22% H 1s"], [12.0, 34.1, 2, "65% C 2p, 27% H 1s"], [13.0, 35.0, 2, "46% C 2p, 30% H 1s"], [13.1, 29.5, 3, "53% C 2p, 38% H 1s"], [13.3, 29.2, 1, "54% C 2p, 28% H 1s"], [13.9, 27.1, 6, "58% C 2p, 37% H 1s"], [14.4, 28.4, 2, "50% C 2p, 26% H 1s"], [15.2, 27.2, 2, "66% C 2p, 25% H 1s"], [15.4, 31.5, 2, "50% C 2p"], [15.9, 31.8, 2, "44% C 2p, 25% N 2p"], [18.2, 40.3, 2, "26% H 1s, 25% C 2p"], [21.8, 50.1, 2, "48% C 2s, 36% H 1s"], [22.3, 36.1, 4, "48% C 2s, 32% H 1s"], [23.7, 126.8, 2, "26% Ga 3d, 21% C 2s"], [25.4, 256.1, 2, "70% Ga 3d"], [25.4, 347.9, 8, "98% Ga 3d"], [27.1, 52.0, 1, "33% C 2s, 33% N 2s"], [27.1, 52.7, 1, "34% N 2s, 33% C 2s"], [104.5, 165.6, 6, "100% Ga 3p", "DFT's"], [155.4, 87.9, 2, "99% Ga 3s", "DFT's"], [279.4, 435.5, 10, "99% C 1s", "DFT's"], [391.3, 601.4, 2, "100% N 1s", "DFT's"]], "BEB_cross_section_Å²": {"8 eV": 0.0988, "10 eV": 0.618, "12 eV": 1.36, "15 eV": 3.5, "20 eV": 8.28, "30 eV": 14.9, "50 eV": 20.2, "70 eV": 21.2, "100 eV": 20.5, "200 eV": 16.4, "500 eV": 9.79, "1000 eV": 6.02}, "its_peak": {"eV": 72, "Å²": 21.2}, "BEB_rate_coefficient_for_Maxwellian_electrons_m³_per_s": {"kT = 2 eV": 8.5e-16, "kT = 3 eV": 5.5e-15, "kT = 5 eV": 3.1e-14, "kT = 10 eV": 1.5e-13}, "agreement": "Its first level, at 7.33 eV, is 2% above ωB97M-V's vertical ionisation energy. Its peak is 12% above that on Hartree–Fock's levels, and its rate at kT = 3 eV is 22% above theirs."}, "in_ωB97M-V": {"dipole_moment_D": 0.49, "mean_polarisability_Å³": 16.4}, "atoms_in_ωB97X-D3(BJ)_Å": "Ga 0.000 0.000 0.000; C -1.091 1.309 1.038; H -2.010 0.831 1.412; H -1.365 2.161 0.395; H -0.523 1.680 1.904; C 1.624 -1.500 -2.303; C 1.068 -0.171 -2.818; C 2.228 0.731 -3.270; C 0.128 -0.433 -4.006; N 0.327 0.486 -1.741; H 0.809 -2.163 -1.971; H 2.302 -1.336 -1.450; H 2.188 -2.019 -3.094; H 2.797 0.272 -4.095; H 1.846 1.704 -3.622; H 2.915 0.919 -2.430; H -0.302 0.513 -4.375; H 0.661 -0.913 -4.843; H -0.703 -1.087 -3.698; H -0.065 1.372 -2.039", "run_times": ["ωB97X-D3(BJ) relaxations of a neutral species, with its vibrations, and its single points in four functionals and with spin–orbit coupling, and its ions at that structure, its Hartree–Fock orbitals and its dipole in small fields, in PySCF (20 atoms): 1,227 s on 8 vCPUs (AMD EPYC).", "ωB97X-D3(BJ) single points of a neutral and its cation, with the neutral's Hartree–Fock orbitals and G0W0 levels, in PySCF (20 atoms): 352 s on 8 vCPUs (AMD EPYC)."]}